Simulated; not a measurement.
{"series": "recombinative desorption, as the reaction changes (crystal: Si; face: (001)-2×1; cover of the other sites: none; site: neighbouring atoms of two dimers in one row; a guest atom: with one Sn atom just under the site)", "what_changes": "the reaction", "about": "These values are gathered from the members' own records, and the series may have further members that aren't given here. A pair of members is compared in the methods that have both. The methods disagree on it if two put it in opposite orders, each by more than any stated margin, and it's otherwise too close to tell if one is within that margin. Signs are counted likewise. A percentage is null where the mean size is within the margin. Agreement between methods doesn't show that they're right.", "quantities": [{"quantity": "the reaction energy, in eV", "methods_and_checks": ["Plane-wave PAW DFT on slabs in the DFT code, with no zero-point terms. A learned potential proposed the structures, r²SCAN+rVV10 converged them, and any other method is a single point on those. This sort of step missed our check against measurements. Against 6 measured barriers to the desorption of H₂ from Si, Ge and diamond, and of HCl and HBr from Ge, with zero-point terms added and the lowest of our mechanisms for each, r²SCAN+rVV10 was off by 0.33 eV on average (15% of their mean size), and too high in 4. On the same structures the error was 0.34 eV (15%) in HSE06-D3(BJ), 0.43 eV (19%) in rev-vdW-DF2, 0.49 eV (21%) in RPBE. Of 8 differences over 0.3 eV between those cases, r²SCAN+rVV10 had the right sign in 8, and was off by 0.63 eV (39%) on average. Most of the references rest on desorption peaks with an assumed prefactor, and are uncertain by about 15%. The largest misses, on diamond, are each for one mechanism. RPBE has no dispersion term, so can put a state that dispersion binds, as it does a large adsorbed molecule, far too high. The methods' agreement is therefore also counted without it."], "members": [{"member": "Cl* + H* → HCl(g), at neighbouring atoms of two dimers in one row (Si–Cl and Si–H)", "r²SCAN+rVV10": 2.65, "HSE06-D3(BJ)": 2.53, "rev-vdW-DF2": 2.19, "RPBE": 1.86}, {"member": "H* + H* → H₂(g), at neighbouring atoms of two dimers in one row (Si–H and Si–H)", "r²SCAN+rVV10": 1.84, "HSE06-D3(BJ)": 1.75, "rev-vdW-DF2": 1.38, "RPBE": 1.23}], "agreement": {"margin": 0.03, "all methods but RPBE": {"on_each_member's_sign": {"agree": 2, "disagree": 0}, "on_each_pair's_order": {"agree": 1, "disagree": 0}}, "all methods": {"on_each_member's_sign": {"agree": 2, "disagree": 0}, "on_each_pair's_order": {"agree": 1, "disagree": 0}}, "HSE06-D3(BJ) against r²SCAN+rVV10": {"on_each_member's_sign": {"agree": 2, "disagree": 0}, "on_each_pair's_order": {"agree": 1, "disagree": 0}, "mean_difference": -0.105, "mean_absolute_difference_as_percent_of_the_mean_size": 4.7, "mean_absolute_difference_in_changes_between_members_as_percent_of_their_mean_size": 3.7}, "rev-vdW-DF2 against r²SCAN+rVV10": {"on_each_member's_sign": {"agree": 2, "disagree": 0}, "on_each_pair's_order": {"agree": 1, "disagree": 0}, "mean_difference": -0.46, "mean_absolute_difference_as_percent_of_the_mean_size": 20.5, "mean_absolute_difference_in_changes_between_members_as_percent_of_their_mean_size": 0.0}, "RPBE against r²SCAN+rVV10": {"on_each_member's_sign": {"agree": 2, "disagree": 0}, "on_each_pair's_order": {"agree": 1, "disagree": 0}, "mean_difference": -0.7, "mean_absolute_difference_as_percent_of_the_mean_size": 31.2, "mean_absolute_difference_in_changes_between_members_as_percent_of_their_mean_size": 22.2}}}]}